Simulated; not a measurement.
{"formula": "Ag4IBr3", "space_group": "I-42m", "property": "band gap", "method": {"name": "HSE06, without phonons or spin–orbit coupling, but for the values that name the coupling", "program": "dft", "known_error": "In our tests on 80 compounds of Cu or Ag, HSE06 missed the measured gap by 0.35 eV on average, and was usually too narrow."}, "notes": ["The change that spin–orbit coupling makes to the gap is from HSE06 made self-consistent with it."], "structure": {"cell": {"a": 6.259, "c": 12.586}, "sites": [["Ag", "8i", 0.2421, 0.2421, 0.3715], ["I", "2a", 0, 0, 0], ["Br", "2b", 0, 0, 0.5], ["Br", "4d", 0, 0.5, 0.25]], "relaxed_in": "r²SCAN+rVV10", "starting_structure": "a calculated one from the Open Quantum Materials Database"}, "values": {"band_gap_eV": 2.39, "gap_type": "direct", "valence_top_at": "Γ", "conduction_bottom_at": "Γ", "least_direct_gap_eV": 2.39, "band_gap_with_spin_orbit_eV": 2.24, "least_direct_gap_with_spin_orbit_eV": 2.24}, "measured": ["Measured on AgBr0.75I0.25 (alloy, Fm-3m): band gap 2.45 eV (4.2 K, analysis of the indirect optical absorption edge)."], "ground_state": {"method": "r²SCAN+rVV10", "program": "dft", "energy_above_hull_meV_per_atom": 63, "band_gap_eV": 1.49, "band_gap_with_spin_orbit_eV": 1.38, "magnetic_order": "none"}, "run_times": {"this_property": ["HSE06 single point with band energies (8 atoms, 75 k-points, bands at 2 k-points): 45 s on 16 vCPUs (Intel Xeon).", "HSE06 single point (8 atoms, 16 k-points): 11 s on 16 vCPUs (Intel Xeon).", "HSE06+SOC single point (8 atoms, 16 k-points): 48 s on 16 vCPUs (Intel Xeon).", "Together these used 28 vCPU-minutes."]}}